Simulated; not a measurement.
{"formula": "CeGdCl3", "space_group": "C2/m", "property": "magnetic ground state among collinear orders", "method": {"name": "r²SCAN+U (U = 1 eV on Ce)", "program": "dft", "known_error": "On oxides and halides of Ce and uranium we have tested it on only two measured magnets, which are too few to give its error."}, "notes": ["The moments are spins alone, and a site's is that within a sphere whose radius is about 0.4 of its atom's shortest bond.", "In our tests on UO₂, CeO₂ and CeF₃, the gap in r²SCAN+U was about 1 to 3 eV too narrow (against the measured gaps in Chen and Kaltsoyannis, J. Phys. Chem. C 126, 11426, 2022; Lukens et al., Chemical Science, 2023; and Itoh et al., Journal of Luminescence, 2009)."], "caution": "Some of these results are doubtful; see the notes after them.", "structure": {"cell": {"a": 15.572, "b": 4.038, "c": 10.324, "beta": 117.36}, "sites": [["Ce", "4i", 0.0906, 0, 0.4442], ["Gd", "4i", 0.3597, 0, 0.2026], ["Cl", "4i", 0.1609, 0, 0.0065], ["Cl", "4i", 0.2687, 0, 0.3771], ["Cl", "4i", 0.4588, 0, 0.7768]], "relaxed_in": "r²SCAN+U (U = 1 eV on Ce)", "starting_structure": "a calculated one from the Open Quantum Materials Database"}, "values": {"magnetic_order": "antiferromagnetic", "net_moment_μB_per_formula_unit": 0.0, "site_moments_μB": {"Ce": [1.08, -1.08], "Gd": [7.08, -7.08]}}, "ground_state": {"method": "r²SCAN+U", "program": "dft", "energy_above_hull_meV_per_atom": 50}, "notes_on_the_results": {"notes": ["By their coarse meshes of k-points, the list's energies can be several meV off.", "Spins are opposed in all of the Ce–Ce pairs at 3.50 Å and in half of the Ce–Gd pairs at 3.87 Å. The pairs that Cl bridges at over 140° are Ce–Cl–Gd at 5.78 Å (156°), all parallel.", "This is the lowest state found from 26 collinear starts. The list's distances and energies, per Ce or Gd atom, are from rougher runs with fewer k-points, on the structure relaxed from parallel spins. With the two compared states relaxed and with the full k-points, this state lies 33 meV per Ce or Gd atom below parallel spins. The list leaves out further states, from −34 up.", "An order of the f orbitals strains the crystal by up to 0.6% and shifts atoms by up to 0.02 Å, which is averaged out in the structure that is given.", "The electrons with a U may settle in several states, and this is the lowest that a search found in this cell. The orbitals with a U have less symmetry than the starting structure, and the atoms were free to follow. The moment on Ce is the spin alone, without the orbital moment, which opposes the spin and is usually larger. A run that starts from free atoms' orbitals, with high parallel spins, ends instead in a metal. That lies 17 meV per atom above the lowest state that a search of the orbitals finds, with both on a starting guess that a learned potential had relaxed and DFT hadn't."]}}